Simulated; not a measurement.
{"formula": "C7H14CdN2O11P2", "space_group": "P-1", "property": "Bader charges", "method": {"name": "r²SCAN+rVV10, with Bader's analysis of the density", "program": "our DFT code", "known_error": "In our tests on over 100 crystals, our DFT code's and VASP's mean charges of an element differed by 0.01 e in the median, and by about 0.3 e at most, in perchlorates, where our DFT code's match a calculation with all the electrons."}, "notes": ["Sites are numbered by element in the order of the structure's list, and are given only where an element's atoms differ by 0.05 e or more.", "A Bader charge is not an oxidation state: in a salt it's usually smaller, and in an alloy it also counts how the atoms share the space.", "Our own script averages the atoms' charges, and gives any maximum of the density on a bond between two like atoms of a non-metal or metalloid to those atoms.", "The remaining notes are on the crystal's structure and ground state.", "The gap in r²SCAN+rVV10 is typically 20 to 30% too narrow, by our tests."], "structure": {"cell": {"a": 8.048, "b": 9.174, "c": 10.582, "alpha": 69.48, "beta": 70.54, "gamma": 70}, "sites": [["N", "2i", 0.0016, 0.3524, 0.3098], ["N", "2i", 0.2395, 0.6635, 0.4913], ["H", "2i", 0.0824, 0.8572, 0.6515], ["H", "2i", 0.0791, 0.4297, 0.2409], ["H", "2i", 0.1794, 0.487, 0.9393], ["H", "2i", 0.2242, 0.785, 0.4813], ["H", "2i", 0.2705, 0.1632, 0.9201], ["H", "2i", 0.26, 1.0039, 0.7069], ["H", "2i", 0.295, 0.2338, 0.4953], ["H", "2i", 0.3323, 0.947, 0.5714], ["H", "2i", 0.3789, 0.6238, 0.9807], ["H", "2i", 0.4452, 0.6843, 0.3129], ["H", "2i", 0.4564, 0.0482, 0.8722], ["H", "2i", 0.4818, 0.1356, 0.2908], ["H", "2i", 0.4981, 0.4003, 0.3058], ["H", "2i", 0.5229, 0.7215, 0.9293], ["Cd", "2i", 0.1804, 0.8752, 0.0834], ["C", "2i", 0.0197, 0.2061, 0.2769], ["C", "2i", 0.0271, 0.3173, 0.7037], ["C", "2i", 0.127, 0.5797, 0.5952], ["C", "2i", 0.148, 0.4182, 0.5962], ["C", "2i", 0.2818, 0.3561, 0.4931], ["C", "2i", 0.3687, 0.6017, 0.3903], ["C", "2i", 0.3948, 0.4474, 0.388], ["P", "2i", 0.0146, 0.7368, 0.8996], ["P", "2i", 0.2427, 0.0657, 0.2947], ["O", "2i", 0.0407, 0.8798, 0.9234], ["O", "2i", 0.0481, 0.1778, 0.6968], ["O", "2i", 0.0951, 0.6245, 0.202], ["O", "2i", 0.1473, 0.3244, 0.0018], ["O", "2i", 0.1984, 0.6012, 0.8971], ["O", "2i", 0.2336, 0.9727, 0.445], ["O", "2i", 0.306, 0.9612, 0.1957], ["O", "2i", 0.3249, 0.0637, 0.8903], ["O", "2i", 0.3535, 0.923, 0.6638], ["O", "2i", 0.3686, 0.1837, 0.2474], ["O", "2i", 0.4354, 0.6787, 0.0123]], "relaxed_in": "r²SCAN+rVV10", "starting_structure": "a measured one from the Crystallography Open Database"}, "values": {"mean_charges_e": {"N": -1.34, "H": 0.48, "Cd": 1.44, "C": 0.36, "P": 3.65, "O": -1.39}, "charges_of_unlike_sites_e": {"N1": -1.3, "N2": -1.37, "H1": 0.13, "H2": 0.53, "H3": 0.68, "H4": 0.55, "H5": 0.62, "H6": 0.65, "H7": 0.12, "H8": 0.65, "H9": 0.62, "H10": 0.14, "H11": 0.62, "H12": 0.68, "H13": 0.12, "H14": 0.63, "C1": -0.81, "C2": 1.72, "C3": 1.12, "C4": 0.0, "C5": -0.02, "C6": 0.45, "C7": 0.05, "O1": -1.51, "O2": -1.26, "O3": -1.24, "O4": -1.53, "O5": -1.48, "O6": -1.53, "O7": -1.53, "O8": -1.24, "O9": -1.27, "O10": -1.49, "O11": -1.21}, "mean_basin_volumes_Å3": {"N": 12.7, "H": 2.9, "Cd": 14.2, "C": 9.0, "P": 3.5, "O": 16.5}}, "ground_state": {"method": "r²SCAN+rVV10", "program": "our DFT code", "energy_above_hull_meV_per_atom": 146, "magnetic_order": "none"}, "run_times": {"this_property": ["Our DFT code, r²SCAN+rVV10 single point with Bader charges (74 atoms, 60 k-points): 64 s on 16 vCPUs (AMD EPYC)."]}}